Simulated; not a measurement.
{"material": "amorphous SiO₂/largely crystalline HfO₂ with an oxide layer of 50% Nb and 50% Y", "family": "dipole layers between amorphous silica and largely crystalline hafnia", "design": {"dopant": "Nb", "codopant": "Y", "share": 50}, "added_cations_1e14_per_cm2": {"Nb": 3.63, "Y": 3.63}, "method": "Learned potentials made this structure. NEP89 quenched the two films, and PET-MAD relaxed them, and then, with every mass set to 25 u, melted the middle of the stack at 5000 K, held it at 3200 K for 4.5 ps, cooled it to 1400 K in 9 ps and then to 100 K, and relaxed it. r²SCAN at 500 eV (PAW, Γ point, dipole correction) then relaxed it for up to 12 steps, towards 0.12 eV/Å. Atoms tagged 0 stayed where the potentials put them, and those tagged 2 moved as one body. The undoped stacks' and crystalline oxides' values were calculated beforehand in the DFT code, with the same PAW files. A threshold shift is the vacuum step of a blank, which is the same stack with a layer of HfO₂, less this stack's.", "check_against_measurements": "This method missed its check: for six elements, differences between mean shifts were 0.32 V off, where 0.25 was allowed and predicting no change gives 0.44. That supports a large change's direction, and not its size. The other quantities are unchecked. No measured shift was compared for Nb. Measured with Y alone, in other stacks: −0.14 V for 0.1 nm of its oxide, and −0.22 V for 0.7 nm (Zheng et al., IEEE Transactions on Electron Devices, 2022).", "limits": "There is no silicon channel, gate metal or fixed charge, and the layer was put at the interface by hand. The potentials have no explicit long-range electrostatics. PET-MAD's energies favour large dipoles more than r²SCAN's do, so it probably exaggerates differences between layers. The slab's free faces can set its gap. The melt's height is fixed by an assumed volume for each oxide, which the added thickness mostly repeats.", "note": "This is one small glass. Its step scatters from glass to glass by 0.6 to 1.2 V, depending on the layer, so only the mean of many is a prediction. A state's shares are as the DFT code divides it among the atoms, and another division would give other shares.", "zero_of_the_shifts": "The blank only adds HfO₂ to HfO₂, which should shift nothing, yet its vacuum step lies 0.26 ± 0.05 V from that of the stack with no layer, for an unknown cause. So the zero of these shifts is unsure by about that much, and those from the blank were mostly more negative than the measured ones. This layer's mean shift is negative from the blank and positive from the stack with no layer, so the calculation doesn't show which way it moves a threshold.", "threshold_shift_of_all_cells_V": {"mean": -0.158, "standard_error": 0.061, "cells": 126, "mean_from_the_stack_with_no_layer": 0.104}, "r2SCAN": {"vacuum_step_hafnia_less_silica_eV": -2.042, "slab_gap_eV": 3.637, "highest_filled_state_shares": {"O": 0.94, "Si": 0.03, "Hf": 0.0, "Nb": 0.0, "Y": 0.02}, "lowest_empty_state_shares": {"O": 0.32, "Si": 0.0, "Hf": 0.04, "Nb": 0.63, "Y": 0.01}, "threshold_shift_V": 0.402, "largest_force_left_eV_per_angstrom": 0.065, "dopants": {"Nb": {"effective_coordination_number": 4.57, "oxygen_bond_angstrom": 1.913, "share_of_its_oxygens_on_Si": 0.17, "share_of_its_oxygens_on_Hf": 0.5}, "Y": {"effective_coordination_number": 4.71, "oxygen_bond_angstrom": 2.243, "share_of_its_oxygens_on_Si": 0.25, "share_of_its_oxygens_on_Hf": 0.44}}, "Si_O_Si_bridges": 45, "oxygens_on_one_Si": 6, "O_O_bonds": 0}, "HSE06_on_that_structure": {"vacuum_step_hafnia_less_silica_eV": -2.155, "slab_gap_eV": 4.812}, "structure_from_the_learned_potentials": {"cell_angstrom": [10.5, 10.5, 30.0], "elements": "O O Si O Si O Si O O O O Si O Si O O Si O O O O O O Si O O O O Si O O O Si Si Si O O Si O O Si O Si O O Si Si O O Si O Si Si O Si Si O O O O O O O O O O O Si O O Si Si O O Hf Hf O O O Hf Hf O O O O Hf Hf O Hf O Hf Hf O O O O O O O Hf Hf O O O O O O O O O Hf Hf O O O Hf Hf O O Hf O Hf O O O O Hf O Hf Hf O Hf Hf O O O O O Hf O Hf O O O O O O Nb O O O O Y O Y Y O O Nb O O O O Nb Nb O Y O", "tags": "000011001110110101010000001100001000010110110011101011110100011001001010111221221112122122212111212211112111122112121222212221112221122212121221111111111111111111111111", "positions_angstrom": [[2.664, 7.051, 7.696], [5.564, 3.476, 8.167], [6.219, 0.589, 7.197], [2.446, 10.055, 9.107], [3.918, 3.472, 12.067], [9.0, 1.279, 10.383], [6.163, 3.412, 6.667], [1.375, 8.033, 5.663], [7.152, 8.647, 13.052], [6.862, 6.826, 10.329], [9.074, 10.082, 12.481], [8.824, 4.387, 7.485], [5.666, 6.029, 12.42], [6.448, 2.07, 12.474], [7.292, 1.156, 8.309], [0.964, 5.633, 11.45], [5.41, 6.345, 6.173], [4.199, 6.855, 10.123], [6.736, 7.254, 5.864], [0.041, 9.779, 10.27], [0.376, 8.959, 7.915], [8.032, 5.595, 8.165], [9.531, 3.603, 8.725], [0.558, 3.048, 8.747], [3.46, 4.846, 8.746], [6.916, 9.828, 6.463], [5.203, 3.07, 12.997], [7.028, 10.068, 10.563], [0.179, 8.973, 6.316], [4.008, 6.889, 5.479], [3.392, 2.081, 8.768], [5.607, 4.732, 5.85], [1.49, 4.981, 12.853], [7.649, 8.38, 6.655], [3.836, 6.4, 8.623], [9.908, 4.815, 6.344], [5.872, 1.86, 6.2], [9.889, 0.288, 11.316], [5.21, 6.528, 7.772], [1.437, 7.719, 10.002], [1.328, 2.416, 11.764], [7.77, 8.082, 8.265], [5.452, 7.022, 11.176], [9.466, 6.77, 9.973], [9.162, 8.438, 6.017], [3.307, 0.58, 8.145], [8.021, 6.818, 9.229], [0.59, 1.048, 12.055], [0.783, 3.502, 12.829], [0.934, 4.253, 6.239], [2.912, 2.2, 11.999], [4.21, 3.451, 9.031], [7.46, 1.028, 9.948], [6.031, 0.517, 12.815], [1.133, 9.146, 9.304], [6.355, 9.625, 12.003], [0.987, 2.714, 5.617], [4.524, 3.647, 10.598], [1.383, 4.032, 7.768], [1.86, 5.415, 5.606], [4.829, 0.07, 7.893], [1.106, 2.938, 10.239], [6.609, 2.102, 10.837], [2.594, 0.757, 6.69], [7.766, 3.491, 6.685], [7.63, 2.797, 13.266], [0.278, 0.039, 5.81], [2.464, 6.873, 6.076], [9.891, 0.902, 15.995], [0.528, 1.597, 7.999], [0.299, 6.968, 10.877], [1.073, 1.298, 6.469], [9.733, 8.766, 14.973], [10.472, 7.341, 16.962], [8.615, 5.221, 20.38], [2.399, 8.726, 24.1], [0.929, 8.729, 22.706], [7.567, 3.465, 20.666], [8.9, 8.737, 22.499], [2.401, 1.724, 24.099], [8.721, 8.683, 20.4], [9.583, 0.004, 20.867], [7.553, 6.944, 20.677], [1.254, 10.477, 24.521], [6.982, 8.908, 19.316], [2.4, 5.222, 24.097], [10.317, 3.475, 22.984], [2.176, 3.474, 20.286], [7.654, 5.227, 24.084], [3.698, 6.975, 24.47], [5.063, 6.976, 22.994], [3.27, 1.719, 20.464], [3.697, 10.475, 24.475], [10.119, 3.507, 20.78], [8.136, 9.798, 17.027], [4.558, 1.846, 18.924], [8.9, 1.726, 22.502], [4.527, 4.934, 18.86], [0.932, 5.225, 22.701], [5.061, 10.476, 22.997], [3.285, 5.211, 20.429], [9.882, 8.79, 18.787], [4.813, 10.455, 20.772], [2.541, 1.81, 15.268], [3.646, 8.73, 22.514], [4.756, 6.892, 20.801], [10.04, 7.041, 20.752], [10.384, 7.823, 12.188], [4.744, 3.477, 20.917], [6.176, 8.727, 22.701], [5.064, 3.475, 22.994], [0.679, 3.625, 18.812], [9.67, 2.25, 18.57], [6.178, 1.724, 22.707], [7.088, 5.212, 18.961], [10.319, 6.976, 22.983], [3.169, 8.75, 20.442], [8.951, 6.979, 24.452], [6.507, 10.474, 24.519], [7.653, 8.728, 24.086], [8.904, 5.228, 22.499], [6.048, 7.009, 19.247], [1.253, 3.476, 24.521], [8.949, 10.479, 24.462], [3.65, 1.723, 22.513], [2.086, 2.184, 17.969], [3.086, 9.121, 17.166], [2.026, 8.514, 18.71], [7.655, 1.725, 24.09], [10.315, 10.479, 22.987], [3.698, 3.472, 24.47], [5.692, 10.458, 18.908], [8.834, 1.824, 20.369], [6.178, 5.227, 22.7], [6.508, 3.48, 24.515], [1.256, 6.974, 24.515], [2.251, 0.048, 20.466], [8.948, 3.478, 24.455], [0.636, 7.054, 18.927], [3.65, 5.222, 22.514], [6.083, 3.395, 19.268], [0.932, 1.727, 22.705], [6.509, 6.978, 24.514], [4.464, 8.672, 18.844], [0.261, 3.489, 16.591], [7.122, 1.292, 19.442], [4.598, 0.011, 17.072], [3.796, 5.81, 17.116], [9.962, 5.268, 18.806], [1.408, 10.17, 16.755], [8.234, 4.402, 15.571], [2.074, 5.456, 18.354], [8.446, 2.566, 16.558], [8.616, 6.455, 13.849], [10.02, 5.663, 15.568], [4.271, 2.229, 16.688], [4.0, 4.384, 16.047], [3.046, 7.366, 16.286], [9.818, 9.376, 16.799], [3.101, 4.725, 12.669], [6.347, 2.796, 17.295], [5.18, 8.602, 11.587], [5.43, 6.688, 17.287], [1.128, 1.7, 16.362], [8.987, 8.293, 13.346], [1.108, 5.717, 14.196], [7.021, 4.879, 13.725], [2.17, 6.902, 20.582]]}, "structure_after_r2SCAN": {"cell_angstrom": [10.5, 10.5, 30.0], "elements": "O O Si O Si O Si O O O O Si O Si O O Si O O O O O O Si O O O O Si O O O Si Si Si O O Si O O Si O Si O O Si Si O O Si O Si Si O Si Si O O O O O O O O O O O Si O O Si Si O O Hf Hf O O O Hf Hf O O O O Hf Hf O Hf O Hf Hf O O O O O O O Hf Hf O O O O O O O O O Hf Hf O O O Hf Hf O O Hf O Hf O O O O Hf O Hf Hf O Hf Hf O O O O O Hf O Hf O O O O O O Nb O O O O Y O Y Y O O Nb O O O O Nb Nb O Y O", "tags": "000011001110110101010000001100001000010110110011101011110100011001001010111221221112122122212111212211112111122112121222212221112221122212121221111111111111111111111111", "positions_angstrom": [[2.664, 7.051, 7.696], [5.564, 3.476, 8.167], [6.219, 0.589, 7.197], [2.446, 10.055, 9.107], [3.897, 3.479, 12.04], [9.045, 1.289, 10.279], [6.163, 3.412, 6.667], [1.375, 8.033, 5.663], [7.075, 8.653, 12.903], [6.803, 6.847, 10.319], [8.976, 10.129, 12.339], [8.824, 4.387, 7.485], [5.528, 6.11, 12.402], [6.418, 2.04, 12.592], [7.292, 1.156, 8.309], [0.895, 5.622, 11.428], [5.41, 6.345, 6.173], [4.135, 6.875, 10.114], [6.736, 7.254, 5.864], [0.071, 9.773, 10.251], [0.376, 8.959, 7.915], [8.032, 5.595, 8.165], [9.531, 3.603, 8.725], [0.558, 3.048, 8.747], [3.46, 4.846, 8.746], [6.916, 9.828, 6.463], [5.187, 3.114, 12.992], [6.922, 10.166, 10.516], [0.179, 8.973, 6.316], [4.008, 6.889, 5.479], [3.392, 2.081, 8.768], [5.607, 4.732, 5.85], [1.443, 4.985, 12.825], [7.649, 8.38, 6.655], [3.836, 6.4, 8.623], [9.908, 4.815, 6.344], [5.872, 1.86, 6.2], [9.9, 0.306, 11.241], [5.21, 6.528, 7.772], [1.424, 7.685, 9.957], [1.324, 2.412, 11.758], [7.77, 8.082, 8.265], [5.38, 7.084, 11.142], [9.403, 6.787, 10.024], [9.162, 8.438, 6.017], [3.307, 0.58, 8.145], [7.984, 6.817, 9.229], [0.572, 1.049, 12.041], [0.748, 3.498, 12.808], [0.934, 4.253, 6.239], [2.909, 2.195, 11.997], [4.21, 3.451, 9.031], [7.475, 1.096, 9.952], [5.894, 0.511, 12.795], [1.15, 9.129, 9.286], [6.255, 9.663, 11.926], [0.987, 2.714, 5.617], [4.563, 3.612, 10.594], [1.383, 4.032, 7.768], [1.86, 5.415, 5.606], [4.829, 0.07, 7.893], [1.117, 2.94, 10.237], [6.789, 2.189, 10.997], [2.594, 0.757, 6.69], [7.766, 3.491, 6.685], [7.483, 2.642, 13.651], [0.278, 0.039, 5.81], [2.464, 6.873, 6.076], [9.665, 1.069, 15.648], [0.528, 1.597, 7.999], [0.282, 6.98, 10.858], [1.073, 1.298, 6.469], [9.564, 8.872, 14.77], [10.213, 7.548, 16.721], [8.254, 5.444, 20.023], [1.97, 8.95, 23.756], [0.499, 8.953, 22.362], [7.198, 3.693, 20.317], [8.47, 8.961, 22.155], [1.972, 1.948, 23.755], [8.352, 8.901, 20.061], [9.198, 0.221, 20.538], [7.181, 7.164, 20.326], [0.824, 10.701, 24.177], [6.646, 9.136, 18.954], [1.971, 5.446, 23.753], [9.887, 3.699, 22.64], [1.799, 3.706, 19.977], [7.224, 5.452, 23.74], [3.269, 7.199, 24.126], [4.634, 7.201, 22.65], [2.894, 1.954, 20.075], [3.267, 10.699, 24.131], [9.728, 3.716, 20.443], [7.901, 10.051, 16.703], [4.218, 2.08, 18.555], [8.47, 1.951, 22.158], [4.224, 5.2, 18.536], [0.502, 5.449, 22.357], [4.631, 10.7, 22.653], [2.926, 5.431, 20.072], [9.593, 9.01, 18.513], [4.433, 10.674, 20.429], [2.267, 1.978, 14.994], [3.216, 8.954, 22.17], [4.383, 7.13, 20.462], [9.653, 7.25, 20.438], [10.45, 7.9, 12.145], [4.368, 3.695, 20.558], [5.746, 8.952, 22.357], [4.635, 3.7, 22.65], [0.293, 3.783, 18.504], [9.308, 2.415, 18.234], [5.748, 1.949, 22.363], [6.758, 5.437, 18.61], [9.889, 7.201, 22.639], [2.825, 8.978, 20.096], [8.521, 7.204, 24.108], [6.078, 10.698, 24.175], [7.223, 8.952, 23.742], [8.474, 5.452, 22.155], [5.69, 7.226, 18.904], [0.824, 3.701, 24.177], [8.519, 10.703, 24.118], [3.22, 1.947, 22.169], [1.726, 2.331, 17.746], [2.799, 9.306, 16.826], [1.728, 8.698, 18.37], [7.225, 1.949, 23.746], [9.886, 10.703, 22.643], [3.268, 3.696, 24.126], [5.34, 10.674, 18.576], [8.451, 2.033, 20.019], [5.748, 5.452, 22.356], [6.079, 3.704, 24.171], [0.826, 7.198, 24.171], [1.898, 0.269, 20.105], [8.518, 3.702, 24.111], [0.327, 7.258, 18.661], [3.22, 5.446, 22.17], [5.748, 3.619, 18.911], [0.502, 1.952, 22.361], [6.08, 7.202, 24.17], [4.139, 8.885, 18.501], [-0.017, 3.669, 16.3], [6.73, 1.504, 19.162], [4.308, 0.206, 16.73], [3.477, 6.016, 16.767], [9.655, 5.479, 18.479], [1.121, 10.378, 16.512], [7.967, 4.689, 15.449], [1.784, 5.677, 18.037], [8.076, 2.663, 16.003], [8.59, 6.467, 13.573], [9.862, 5.799, 15.433], [4.012, 2.409, 16.326], [3.719, 4.561, 15.748], [2.735, 7.571, 15.934], [9.581, 9.588, 16.556], [3.053, 4.724, 12.61], [6.075, 2.95, 16.954], [5.068, 8.666, 11.502], [5.108, 6.905, 16.936], [0.843, 1.888, 16.083], [8.927, 8.334, 13.153], [1.055, 5.735, 14.157], [6.956, 5.0, 13.57], [1.804, 7.123, 20.283]]}, "run_times": ["melt and quench of 2 cells with the learned potential PET-MAD, 64 runs (168 atoms): 2,430 to 6,181 s each on 4 vCPUs (AMD EPYC, Intel Xeon).", "r²SCAN relaxation, 128 runs (168 atoms): 105 to 1,023 s each on 16 vCPUs (AMD EPYC, Intel Xeon).", "HSE06 single point, 4 runs (168 atoms): 433 to 1,474 s each on 16 vCPUs (AMD EPYC, Intel Xeon)."]}